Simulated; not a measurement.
{"series": "Slip in bcc Fe", "what_changes": "the fault or slip", "about": "These values are gathered from the members' own records, and the series may have further members that aren't given here. A pair of members is compared in the methods that have both. The methods disagree on it if two put it in opposite orders, each by more than any stated margin, and it's otherwise too close to tell if one is within that margin. Signs are counted likewise. A percentage is null where the mean size is within the margin. Agreement between methods doesn't show that they're right.", "quantities": [{"quantity": "the highest energy on the straight path, in mJ/m²", "methods_and_checks": ["The energy of slip hasn't been checked against measurements."], "members": [{"member": "slip by 1/2[1 -1 1] on (1 1 0)"}, {"member": "slip by 1/2[1 1 -1] on (1 1 2)"}, {"member": "slip by [0 0 1] on (1 0 0)"}, {"member": "slip by [0 0 1] on (1 1 0)"}]}]}